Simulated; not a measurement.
{"formula": "Ta2WAu", "space_group": "Cmmm", "property": "Mössbauer parameters", "of": {"nucleus": "197Au"}, "method": {"name": "r²SCAN", "program": "dft", "known_error": "Those of linear gold(I) were 11 to 38% too small, and those of square-planar gold(III) up to 1.9 mm/s off, most of all where the measured one is near zero."}, "notes": ["Spin–orbit coupling is left out, which can move the gradients at and beside Ta, W and Au. In our tests it moved some heavy elements' by next to nothing, and Bi's in Bi₂Se₃ by over half.", "Where the asymmetry is near 1, the signs and Vzz's axis say little.", "The line was fitted to shifts from −1.47 to +2.45 mm/s, so one outside that range may be further off."], "values": {"sites": {"Au": {"isomer_shift_mm_per_s": null, "quadrupole_splitting_mm_per_s": 2.43, "Vzz_1e21_V_per_m2": 19.9, "asymmetry": 1.0}}}, "structure": {"cell": {"a": 3.329, "b": 4.486, "c": 9.16}, "sites": [["Ta", "4k", 0, 0, 0.2459], ["W", "2b", 0.5, 0, 0], ["Au", "2c", 0.5, 0, 0.5]], "relaxed_in": "r²SCAN", "starting_structure": "a calculated one from the Alexandria database"}, "ground_state": {"method": "r²SCAN", "program": "dft", "energy_above_hull_meV_per_atom": 95, "magnetic_order": "none"}, "notes_on_the_results": {"notes": ["The parameters are for atoms at rest. Velocities are for the γ ray of 77.3 keV. The splitting has the sign of eQVzz, for the ground level's tabulated quadrupole moment Q of +547 mb (Stone, IAEA, INDC(NDS)-0833, 2021).", "At Au the isomer shift comes out as +2.84 mm/s.", "At Au the asymmetry is so near 1 that the quadrupole splitting and Vzz have no sign.", "By Löwdin's projections in the DFT code, Au's d orbitals hold 9.56 electrons, and dxy + dx²−y² − (dxz + dyz)/2 − dz² is −0.04, with z along the axis of Vzz. These counts move charge from anions to cations, so they compare only between sites with like neighbours, and to about 0.03 electron. A positive imbalance makes Vzz more positive, but uneven p orbitals, which aren't counted, often outweigh it.", "The isomer shift is against a source in Pt, from the density at the nucleus by a straight line that is fitted to the measured shifts of 12 sites. It misses those by nearly a fifth of their range, so the shift isn't given as a value."]}, "run_times": {"this_property": ["r²SCAN single point with electric field gradients (4 atoms, 16,000 k-points): 7.4 min on 4 vCPUs (Intel Xeon).", "r²SCAN single point with electric field gradients on a coarser k-mesh as a check (4 atoms, 6,300 k-points): 84 s on 4 vCPUs (Intel Xeon).", "r²SCAN single point (4 atoms, 3,200 k-points): 38 s on 4 vCPUs (AMD EPYC).", "Together these used 38 vCPU-minutes."]}}